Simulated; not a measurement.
{"formula": "CaMgGe2O6", "space_group": "C2/c", "property": "point defect", "of": {"defect": "Sb on Ge's site"}, "method": {"name": "r²SCAN supercell at one k-point, searched from several starting structures in PBEsol, relaxed in VASP, given its energies by single points in our DFT code, corrected for its size, and set against HSE06's band edges", "program": "VASP 6.6.1 for the supercells' structures, with our DFT code for their energies, our DFT code for the band edges and the permittivity, and pydefect 0.10.1 for the correction", "known_error": "Twenty donors' levels were 0.15 eV from measured ones on average, but the seven deeper than 0.1 eV were 0.4 off and the worst 1.4; formation energies were 0.5 eV off for Schottky and Frenkel pairs, nearly all in halides, and a like calculation of neutral oxygen vacancies was 0.8 eV off. All those tests but the oxygen vacancies' had VASP's energies for the supercells, and not our DFT code's. The cells weren't relaxed again in our DFT code, which would usually change the energies only slightly. A capture's relaxation and emission peak are more sensitive to that."}, "notes": ["Charges from +1 to −1 were calculated, in a supercell of 80 atoms whose images lie 10.1 Å apart. There, at one mean-value k-point, away from Γ, VASP relaxed nine defect structures with PBEsol, and then, with r²SCAN, the best at each charge that the defect held. A relaxation stops, often at its first step in the second functional, once it is predicted to gain under 4 meV more in the first or 8 meV in the second, and that gain is counted. One that runs out of steps may have up to 50 meV left. The size correction (after Kumagai and Oba) uses a static permittivity of 8.4 to 9.5 by axis.", "The remaining notes are on the crystal's structure and ground state.", "The gap in r²SCAN is typically 20 to 30% too narrow, by our tests."], "caution": "Some of these results are doubtful; see the notes after them.", "values": {"host_band_gap_eV": 5.17, "stable_charges": [1, 0, -1], "transition_levels": [{"charges": "+1/0", "above_valence_band_eV": 3.52, "below_conduction_band_eV": 1.65}, {"charges": "0/-1", "above_valence_band_eV": 3.86, "below_conduction_band_eV": 1.32}], "formation_energy_with_fermi_level_at_valence_band_top_eV": {"+1": -1.29, "0": 2.23, "-1": 6.09}, "formation_energy_with_fermi_level_in_mid_gap_eV": 1.29, "growth_for_these_energies": {"favours_the_defect": "most", "chemical_potentials_from_elements_at_0_K_eV": {"Sb": -0.01, "Ge": -0.98}, "in_equilibrium_with": ["solid Mg₂GeO₄ from the Materials Project", "solid Ca₂GeO₄ from the Materials Project", "solid Ca₂Sb₂O₇ from the Materials Project", "solid MgSb₂O₄ from the Materials Project"]}, "unpaired_electrons": {"+1": 0, "0": 1, "-1": 0}, "capture_of_a_carrier": {"charge_before": 0, "captures": "hole", "zero_phonon_line_eV": 3.52, "relaxation_energy_eV": 1.49, "mean_phonon_energy_meV": 60, "huang_rhys_factor": 24.9, "classical_barrier_to_nonradiative_capture_eV": 0.7, "emission_peak_if_radiative_eV": 2.04, "emission_width_at_300_K_eV": 0.78}}, "structure": {"cell": {"a": 10.124, "b": 8.95, "c": 5.432, "beta": 105.28}, "sites": [["Ca", "4e", 0, 0.1949, 0.25], ["Mg", "4e", 0, 0.5886, 0.25], ["Ge", "8f", 0.2156, 0.0991, 0.7727], ["O", "8f", 0.1081, 0.4089, 0.1333], ["O", "8f", 0.1355, 0.2633, 0.6591], ["O", "8f", 0.1411, 0.0286, 0.0144]], "relaxed_in": "r²SCAN", "starting_structure": "a calculated one from the Materials Cloud three-dimensional crystals database, as copied in the data set Massive Atomic Diversity"}, "ground_state": {"method": "r²SCAN", "program": "our DFT code", "energy_above_hull_meV_per_atom": 0, "magnetic_order": "none"}, "notes_on_the_results": {"notes": ["Aligned by the mean electrostatic potential, HSE06's valence-band top lies 0.80 eV below r²SCAN's, and its conduction-band bottom 0.31 eV above r²SCAN's, whose gap is 4.07 eV with the supercell's settings. Unless it is said below, a deep level stays put while those edges move, so its depth changes by that edge's shift.", "The formation energies and levels are from single points in our DFT code with r²SCAN, at the same k-point, on the structures that VASP relaxed: the perfect cell's and the defect's at charges of +1, 0 and −1. The elements' energies are our DFT code's too, as the chemical potentials are. The structures, the spins, the orbitals that decide which states count and the relaxation that follows a capture are VASP's. So are r²SCAN's own gap and band edges above, and the energy by which the perfect crystal traps a carrier, which therefore compares only roughly with the energies here.", "At a charge of +1, it has 4 O at 1.85 to 1.92 Å, where Ge had 4 O at 1.71 to 1.81 Å. At a charge of 0, with one unpaired electron and 84% of the atoms' spin on three O and one Sb, it has 4 O at 1.92 to 2.03 Å, where Ge had 4 O at 1.71 to 1.81 Å, and lies 0.3 Å off the site. At a charge of −1, it has 4 O at 1.95 to 2.17 Å, where Ge had 4 O at 1.71 to 1.81 Å, and lies 0.5 Å off the site.", "At a charge of 0 the defect can capture a hole from the valence-band top, which frees 3.52 eV. The atoms then move, by 4.6 amu^½ Å in mass-weighted distance, and give 1.49 eV to phonons, so the emission peaks at 2.04 eV. Of that relaxation, 0.38 eV is the correction for the cell's size, mostly for the ions' polarisation beyond it. The motion and its forces are only those within the cell. By the forces that set off that motion, the phonons' mean energy is 60 meV, and so the Huang–Rhys factor is 25. That makes the band 0.70 eV wide at half its height in the cold, and 0.78 eV at 300 K. The two states' parabolas cross 0.70 eV up, which is the classical barrier to capture without light. Any error in HSE06's gap passes into these energies. Stiff modes rule the phonons' mean energy, so the Huang–Rhys factor is a lower bound. The hole is taken from its band's edge, though by this method it first traps itself in this crystal, by 0.79 eV, which would lower the zero-phonon line by as much. In our tests in GaN, this method's emission peaks were 0.15 to 0.9 eV too low.", "O₂ is taken as no richer than at 1000 K and 1 bar, and all else is at 0 K. With the Fermi level less than 1.29 eV above the valence-band top its energy is below zero, so it would form until it had pushed the Fermi level back.", "Only the nearest neighbours are listed, so longer bonds may be left out. HSE06 often makes so wide a gap too narrow, by a few tenths of an eV or, in the widest, by over 2 eV, so levels may lie further from one edge or both than is given, and one just inside the true gap may be missed. The edges' error also passes into the formation energies of charged states, and of those with a shallow or localised carrier."]}, "run_times": {"this_property": ["Our DFT code, r²SCAN single point, 5 runs: from 13 s (20 atoms, 48 k-points) to 2.0 min (80 atoms, 1 k-point, spin-polarised) on 4 vCPUs, summing to 5.0 min.", "Our DFT code, HSE06 single point with band energies (20 atoms, 30 k-points, bands at 1 k-point): 58 s on 16 vCPUs (AMD EPYC).", "Our DFT code, r²SCAN single point with band energies (20 atoms, 90 k-points, bands at 4 k-points): 18 s on 4 vCPUs (AMD EPYC).", "Our DFT code, r²SCAN DFPT Γ-point phonons, permittivity and Born charges with their ground state (20 atoms, 48 k-points, further k-points of its own for the field's response): 53 s on 16 vCPUs (Intel Xeon).", "pydefect, finite-size charge corrections, 10 runs: 2 to 3 s each on 4 vCPUs (AMD EPYC), summing to 21 s.", "Its runs, timed or not, include those on the perfect crystal, and any on an element, but not those behind its hull of competing phases."]}}